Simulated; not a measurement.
{"formula": "BaAu2SnS4", "space_group": "C222_1", "property": "point defect", "of": {"defect": "N on S's site", "site": ["S", "8c", 0.2152, 0.3222, 0.0055]}, "method": {"name": "DD-RSH-CAM supercell at one k-point, with the atoms held where r²SCAN+rVV10 left them after a search in PBEsol, and corrected for its size", "program": "VASP 6.6.1, with our DFT code for the band gap and the permittivities, and pydefect 0.10.1 for the correction", "known_error": "Four deep acceptors' levels were 0.4 to 1.2 eV deeper than measured."}, "notes": ["Charges from +1 to −1 were calculated, in a supercell of 48 atoms whose images lie 11.0 Å apart. There, at one mean-value k-point, away from Γ, VASP relaxed eleven defect structures with PBEsol, and then, with r²SCAN+rVV10, the best at each charge that the defect held. A relaxation stops, often at its first step in the second functional, once it is predicted to gain under 4 meV more in the first or 8 meV in the second, and that gain is counted. One that runs out of steps may have up to 50 meV left. The size correction (after Kumagai and Oba) uses a static permittivity of 9.9 to 13.0 by axis. Of two sites it is on the one that is lowest at a charge of −1, by 0.10 eV in PBEsol. Its other charges were started only there, and on another site its levels may differ.", "Only the nearest neighbours are listed, so longer bonds may be left out."], "caution": "Some of these results are doubtful; see the notes after them.", "structure": {"cell": {"a": 6.709, "b": 10.991, "c": 10.955}, "sites": [["Ba", "4b", 0, 0.2201, 0.25], ["Au", "8c", 0.003, 0.0932, 0.5971], ["Sn", "4a", 0.499, 0, 0], ["S", "8c", 0.2152, 0.3222, 0.0055], ["S", "8c", 0.2137, 0.4885, 0.3202]], "relaxed_in": "r²SCAN+rVV10", "starting_structure": "a calculated one from the Open Quantum Materials Database"}, "values": {"host_band_gap_eV": 1.82, "stable_charges": [0, -1], "further_charges_may_be_stable": true, "transition_levels": [{"charges": "0/-1", "above_valence_band_eV": 0.58, "below_conduction_band_eV": 1.24}]}, "ground_state": {"method": "r²SCAN+rVV10", "program": "our DFT code", "energy_above_hull_meV_per_atom": 0, "magnetic_order": "none"}, "notes_on_the_results": {"notes": ["VASP then ran DD-RSH-CAM on three of the defect's structures and on the perfect cell, with the atoms held. Those are the states that were stable in r²SCAN or might become so, and the hybrid hasn't tested any other charge. The valence-band top is the perfect cell's highest level, moved by r²SCAN's step from its k-point to the true top, and the gap of 1.8 eV is DD-RSH-CAM's by our DFT code. These values leave out spin–orbit coupling, which narrows the ground state's gap by 0.08 eV. DD-RSH-CAM's share of exact exchange falls from 100% at short range to 15% at long range, which is the inverse of the crystal's electronic permittivity, and is half way between at 0.4 Å. Where a band edge is made of d levels whose shell isn't full, DD-RSH-CAM's gap can be far too wide: by 1 to 3 eV in the monoxides from MnO to NiO (Liu et al., 2020, J. Phys.: Condens. Matter 32, 015502). In our tests it is 0.7 eV too wide in TiO₂, whose shell is empty, and in LiCoO₂, whose cobalt has no moment, it is 6.5 eV where HSE06 gives 4.2.", "As the Fermi level rises through the gap, the defect's charge goes from 0 to −1. (0/−1) lies 0.58 eV above the valence-band top and 1.24 eV below the conduction-band bottom. No positive state was found to be stable in the gap (but no starting structure put a second hole into the first one's distortion).", "Counting from the valence-band top, the study from r²SCAN+rVV10's energies, in HSE06's gap of 1.5 eV, has (0/−1) at 0.25 eV. That puts (0/−1) 1.23 eV below HSE06's conduction-band bottom. That study's energy at a charge of 0 isn't plain r²SCAN's, whose self-interaction tends to spread a carrier. The trapped hole's energy is taken from its orbital, as calculated in the same structure without that carrier.", "At a charge of −1, it has 1 Sn at 2.03 Å, 2 Au at 2.07 to 3.23 Å and 2 Ba at 2.85 to 2.89 Å, where S had 2 Au at 2.33 to 3.12 Å, 1 Sn at 2.43 Å and 1 Ba at 3.24 Å. At a charge of 0, with one unpaired electron and 71% of the atoms' spin on one N, it has 2 Au at 2.01 to 3.28 Å, 1 Sn at 2.05 Å and 2 Ba at 2.94 to 3.43 Å, where S had 2 Au at 2.33 to 3.12 Å, 1 Sn at 2.43 Å and 1 Ba at 3.24 Å, and lies 0.4 Å off the site.", "At a charge of 0, DD-RSH-CAM leaves a force of 0.7 eV/Å, net of any in the perfect cell, on an atom, so that state might gain up to some tenths of an eV by relaxing.", "The remaining notes are on the crystal's structure and ground state.", "At its size, the gap in r²SCAN+rVV10 is typically 20 to 40% too narrow, by our tests, and can be under half the real one."]}, "run_times": {"this_property": ["Our DFT code, r²SCAN DFPT permittivity and Born charges with their ground state (16 atoms, 75 k-points, further k-points of its own for the field's response): 72 s on 16 vCPUs (AMD EPYC).", "Our DFT code, RPA@r²SCAN dielectric matrix at one q-point with its ground state (16 atoms, 3 k-points, 1,685 empty bands, 150 eV screening cutoff): 1.9 min on 16 vCPUs (AMD EPYC).", "Our DFT code, DD-RSH-CAM single point (16 atoms, 63 k-points): 2.8 min on 32 vCPUs (AMD EPYC).", "Our DFT code, DD-RSH-CAM's screened stand-in single point with band energies (16 atoms, 63 k-points, bands at 2 k-points): 3.4 min on 32 vCPUs (AMD EPYC).", "Our DFT code, r²SCAN single point, 2 runs (16 atoms): 16 s (32 k-points) and 35 s (108 k-points) on 4 vCPUs (AMD EPYC).", "Our DFT code, r²SCAN single point with band energies (16 atoms, 32 k-points, bands at 54 k-points): 18 s on 16 vCPUs (AMD EPYC).", "Our DFT code, r²SCAN single point with band energies, 2 runs (16 atoms): 30 s (63 k-points, bands at 4 k-points) and 47 s (32 k-points, bands at 8 k-points) on 4 vCPUs.", "Our DFT code, HSE06 single point with band energies (16 atoms, 63 k-points, bands at 1 k-point): 1.9 min on 32 vCPUs (AMD EPYC).", "Our DFT code, r²SCAN DFPT Γ-point phonons, permittivity and Born charges with their ground state (16 atoms, 75 k-points, further k-points of its own for the field's response): 2.8 min on 16 vCPUs (AMD EPYC).", "pydefect, finite-size charge corrections, 15 runs: 2 to 4 s each on 4 vCPUs, summing to 41 s.", "Its runs, timed or not, include those on the perfect crystal, and the semilocal search for the defect's structures."]}}